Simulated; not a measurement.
{"formula": "C15H14N2O6", "space_group": "P-1", "property": "refractive index and optical absorption", "method": {"name": "r²SCAN+rVV10 by independent particles, moved to HSE06's gap, without excitons, local fields, phonons or spin–orbit coupling", "program": "dft", "known_error": "In our tests on three crystals of molecules or rare-gas atoms the refractive index was 6 to 9% too high, partly because their relaxed cells are denser than the measured ones."}, "notes": ["Local fields, which are strong in a molecule or a molecular ion, would lower the index most along its bonds, and can halve the birefringence, though they hardly changed a carbonate's.", "The onsets rest on HSE06's gap, which is too narrow in such crystals, and leave out excitons, which lower a real edge and so take back much of that error, or reverse it. In our two tests, that gap lay 0.3 and 0.4 eV above the measured edge of absorption.", "Coordinates of k are in the reciprocal axes of the conventional cell.", "The remaining notes are on the crystal's structure and ground state.", "In a crystal of molecules, the gap in r²SCAN+rVV10 was typically 35 to 45% narrower than by G₀W₀ in our tests."], "caution": "Some of these results are doubtful; see the notes after them.", "values": {"refractive_index_at_long_wavelengths": 1.76, "electronic_permittivity": 3.1, "refractive_index_at_589_nm": 1.81, "refractive_index_at_589_nm_by_polarisation": {"at 49° from b": 1.59, "at 25° from a": 1.88, "at 30° from c": 1.94}, "birefringence_at_long_wavelengths": 0.305, "birefringence_at_589_nm": 0.353, "abbe_number": 19, "onset_of_direct_absorption_at_1_per_μm_eV": 3.14, "onset_above_band_gap_eV": 0.12, "onset_of_direct_absorption_at_10_per_μm_eV": 3.9, "direct_absorption_at_589_nm_per_μm": 0, "efficiency_of_an_ideal_solar_cell_0.5_μm_thick_by_direct_absorption_percent": 2.3}, "structure": {"cell": {"a": 7.126, "b": 8.954, "c": 10.992, "alpha": 73.4, "beta": 80, "gamma": 74.29}, "sites": [["C", "2i", 0.0131, 0.2152, 0.3863], ["C", "2i", 0.0684, 0.7107, 0.5159], ["C", "2i", 0.0751, 0.881, 0.653], ["C", "2i", 0.2317, 0.8391, 0.0357], ["C", "2i", 0.2491, 0.7352, 0.4526], ["C", "2i", 0.2481, 0.6178, 0.2756], ["C", "2i", 0.2545, 0.9041, 0.5889], ["C", "2i", 0.2617, 0.4069, 0.8864], ["C", "2i", 0.3407, 0.8332, 0.4893], ["C", "2i", 0.3973, 0.2386, 0.9234], ["C", "2i", 0.4002, 0.5677, 0.1718], ["C", "2i", 0.4019, 0.471, 0.774], ["C", "2i", 0.4204, 0.7145, 0.0542], ["C", "2i", 0.4275, 0.187, 0.7976], ["C", "2i", 0.4529, 0.3444, 0.6955], ["H", "2i", -0.0071, 0.6367, 0.4904], ["H", "2i", 0.0042, 0.9374, 0.7292], ["H", "2i", 0.0053, 0.9071, 0.9453], ["H", "2i", 0.1221, 0.4074, 0.8582], ["H", "2i", 0.1527, 0.219, 0.7658], ["H", "2i", 0.2318, 0.4717, 0.9608], ["H", "2i", 0.3262, 0.9782, 0.6184], ["H", "2i", 0.345, 0.1528, 1.0052], ["H", "2i", 0.3571, 0.5942, 0.7187], ["H", "2i", 0.3655, 0.4717, 0.1443], ["H", "2i", 0.3626, 0.3722, 0.6176], ["H", "2i", 0.4431, 0.9104, 0.2073], ["H", "2i", 0.4576, 0.6696, 0.9686], ["H", "2i", 0.4811, 0.8522, 0.4408], ["O", "2i", 0.0723, 0.6241, 0.2845], ["O", "2i", 0.1264, 0.8164, 0.959], ["O", "2i", 0.1789, 0.9482, 0.0905], ["O", "2i", 0.2583, 0.2082, 0.2191], ["O", "2i", 0.2682, 0.1312, 0.7806], ["O", "2i", 0.3036, 0.2856, 0.379], ["N", "2i", 0.2045, 0.2383, 0.3236], ["N", "2i", 0.3411, 0.661, 0.3546]], "relaxed_in": "r²SCAN+rVV10", "starting_structure": "a measured one from the Crystallography Open Database"}, "ground_state": {"method": "r²SCAN+rVV10", "program": "dft", "energy_above_hull_meV_per_atom": 288, "magnetic_order": "none"}, "notes_on_the_results": {"notes": ["Every transition is moved up by 0.90 eV, which makes the least direct gap 3.03 eV, as in HSE06. That is also its band gap.", "The transition across r²SCAN+rVV10's least direct gap, at the zone-boundary point k = (0, 0.5, 0), is forbidden or nearly so: its Kane energy 2|p|²/m is under 0.01 eV. The first transition at that point whose mean Kane energy is 1 eV or more lies 1.88 eV higher.", "Some polarisation reaches 1 per μm at 3.12 eV, but from 3.56 to 3.78 eV none does, and only at 4.95 eV do they all. The first polarisation lies at 37° from b and the last at 49° from b, 85° apart. In between, the strongest absorption falls back to 0.00 per μm, at 3.68 eV.", "Up to 10 eV, the mean ε₂, smoothed by 0.1 eV, has 6 peaks, of which the lowest in energy and the most prominent are 0.51 at 3.3 eV, 2.6 at 5.0 eV, 2.8 at 5.6 eV and 2.1 at 6.5 eV.", "Sunlight (AM1.5G) offers 1.7 mA/cm² above the band gap of 3.03 eV, of which a film 500 nm thick on a mirror, with no reflection at its front, absorbs 0.9. With only the radiative loss of a perfect absorber with that gap, a film's efficiency would be 2.3%.", "A weaker band lies below the main absorption, and the onset at 1 per μm may be either's."]}, "run_times": {"this_property": ["HSE06 single point with band energies (74 atoms, 18 k-points, bands at 6 k-points): 43 s on 32 vCPUs (Intel Xeon).", "r²SCAN+rVV10 single point with independent-particle optics (74 atoms, 36 k-points, 285 bands, k·p interpolation between the k-points): 75 s on 16 vCPUs (Intel Xeon).", "r²SCAN+rVV10 single point with independent-particle optics (74 atoms, 36 k-points, 1 k-point for the optics, 93 empty bands): 51 s on 16 vCPUs (Intel Xeon).", "Together these used 57 vCPU-minutes."]}}